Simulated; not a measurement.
{"series": "Conductors on both sides of 4 atomic planes of TaC(001)", "what_changes": "the conductor, and with it the match of the lattices", "about": "These values are gathered from the members' own records, and the series may have further members that aren't given here. A pair of members is compared in the methods that have both. The methods disagree on it if two put it in opposite orders, each by more than any stated margin, and it's otherwise too close to tell if one is within that margin. Signs are counted likewise. A percentage is null where the mean size is within the margin. Agreement between methods doesn't show that they're right.", "quantities": [{"quantity": "the specific resistance at 300 K, in fΩ m²", "methods_and_checks": ["Landauer transmission at zero bias between perfect leads, by plane-wave DFT, with every method on one structure. The value is 1/G − (1/G₁ + 1/G₂)/2, where G₁ and G₂ are the ballistic conductances of the two leads alone. This method missed its lab check. On sharp joins of 27 pairs of elemental metals, the main method differed from the resistances measured in cold, mostly sputtered multilayers by a factor of 1.8 on average, with 16 too high, and several off by over threefold. A magnet counted by a quarter of the sum of its two spins' resistances. Without the 4 pairs that mix most in those samples the mean factor was 1.6. Where two pairs' measurements differ by over 75%, it ordered them rightly 83% of the time. Through a layer of h-BN it was many orders of magnitude under the one measurement, whose transferred sheet may not have been in clean contact. We found no usable measurement for a conducting liner, a residue or a compound's join."], "members": [{"member": "Cu(111)", "note": "9:5:9 cells of Cu:TaC:Cu, with their closest rows of metal atoms 16° apart and strains of up to 1.3%.", "r²SCAN": 2.02, "PBEsol": 1.99, "LAK": 2.07}, {"member": "Ir(111)", "note": "15:10:15 cells of Ir:TaC:Ir, with their closest rows of metal atoms 4° apart and strains of up to 2.4%. The given form has 5 atoms taken from each lead's perfect face. That takes diffusion, so a real interface needn't reach it. So PBEsol finds the two about tied. ", "r²SCAN": 2.68, "PBEsol": 2.62, "LAK": 2.71}, {"member": "Mo(110)", "note": "7:5:7 cells of Mo:TaC:Mo, with their closest rows of metal atoms 9° apart and strains of up to 0.8%.", "r²SCAN": 2.68, "PBEsol": 2.51, "LAK": 2.82}, {"member": "Rh(111)", "note": "5:3:5 cells of Rh:TaC:Rh, with their closest rows of metal atoms 14° apart and strains of up to 2.9%.", "r²SCAN": 1.86, "PBEsol": 1.83, "LAK": 1.92}, {"member": "Ru(0001)", "note": "5:3:5 cells of Ru:TaC:Ru, with their closest rows of metal atoms 14° apart and strains of up to 2.5%. Other forms, in r²SCAN: 1.87 (0.01 J/m² higher).", "r²SCAN": 1.71, "PBEsol": 1.73, "LAK": 1.69}], "agreement": {"margin": 0.02, "all methods": {"on_each_member's_sign": {"agree": 5, "disagree": 0}, "on_each_pair's_order": {"agree": 9, "disagree": 1}}, "PBEsol against r²SCAN": {"on_each_member's_sign": {"agree": 5, "disagree": 0}, "on_each_pair's_order": {"agree": 9, "disagree": 0, "too_close_to_tell": 1}, "mean_difference": -0.054, "mean_absolute_difference_as_percent_of_the_mean_size": 2.8, "mean_absolute_difference_in_changes_between_members_as_percent_of_their_mean_size": 14.9}, "LAK against r²SCAN": {"on_each_member's_sign": {"agree": 5, "disagree": 0}, "on_each_pair's_order": {"agree": 9, "disagree": 0, "too_close_to_tell": 1}, "mean_difference": 0.052, "mean_absolute_difference_as_percent_of_the_mean_size": 2.7, "mean_absolute_difference_in_changes_between_members_as_percent_of_their_mean_size": 12.7}}}, {"quantity": "the work of adhesion (the least, where several interfaces were parted), in J/m²", "methods_and_checks": ["Plane-wave DFT, at 0 K, with the other methods as single points. Works of adhesion missed our lab check, on 12 similar pairs, nearly all with Cu. Clean cells at 0 K differed from the measurements, most of which were made hot, by 99% of their size on average (10 too high)."], "members": [{"member": "Cu(111)", "note": "9:5:9 cells of Cu:TaC:Cu, with their closest rows of metal atoms 16° apart and strains of up to 1.3%.", "r²SCAN": 1.88, "PBEsol": 2.13, "RPBE": 1.31}, {"member": "Ir(111)", "note": "15:10:15 cells of Ir:TaC:Ir, with their closest rows of metal atoms 4° apart and strains of up to 2.4%. The given form has 5 atoms taken from each lead's perfect face. That takes diffusion, so a real interface needn't reach it. So PBEsol finds the two about tied. ", "r²SCAN": 2.78, "PBEsol": 2.96, "RPBE": 2.2}, {"member": "Mo(110)", "note": "7:5:7 cells of Mo:TaC:Mo, with their closest rows of metal atoms 9° apart and strains of up to 0.8%.", "r²SCAN": 3.31, "PBEsol": 3.62, "RPBE": 2.77}, {"member": "Rh(111)", "note": "5:3:5 cells of Rh:TaC:Rh, with their closest rows of metal atoms 14° apart and strains of up to 2.9%.", "r²SCAN": 3.06, "PBEsol": 3.38, "RPBE": 2.47}, {"member": "Ru(0001)", "note": "5:3:5 cells of Ru:TaC:Ru, with their closest rows of metal atoms 14° apart and strains of up to 2.5%.", "r²SCAN": 3.1, "PBEsol": 3.48, "RPBE": 2.52}], "agreement": {"margin": 0.05, "all methods": {"on_each_member's_sign": {"agree": 5, "disagree": 0}, "on_each_pair's_order": {"agree": 9, "disagree": 0, "too_close_to_tell": 1}}, "PBEsol against r²SCAN": {"on_each_member's_sign": {"agree": 5, "disagree": 0}, "on_each_pair's_order": {"agree": 9, "disagree": 0, "too_close_to_tell": 1}, "mean_difference": 0.288, "mean_absolute_difference_as_percent_of_the_mean_size": 10.2, "mean_absolute_difference_in_changes_between_members_as_percent_of_their_mean_size": 14.8}, "RPBE against r²SCAN": {"on_each_member's_sign": {"agree": 5, "disagree": 0}, "on_each_pair's_order": {"agree": 9, "disagree": 0, "too_close_to_tell": 1}, "mean_difference": -0.572, "mean_absolute_difference_as_percent_of_the_mean_size": 20.2, "mean_absolute_difference_in_changes_between_members_as_percent_of_their_mean_size": 3.5}}}]}